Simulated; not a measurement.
{"formula": "Ti2In5", "space_group": "P4/mbm", "property": "orbital make-up of the electronic states", "method": {"name": "r²SCAN, with Löwdin's projections of the states", "program": "our DFT code", "known_error": "In our tests on 61 crystals, our DFT code and VASP agreed within 0.05 eV on a centre and 1 point on a share nine times in ten, but another choice of orbitals often changes a share by 10 to 60% of itself, and typically moves a centre by 0.1 eV, or by 0.3 for an early metal's d and 0.7 for a metal's p."}, "notes": ["Our DFT code projects the states on free atoms' orbitals, made orthogonal by Löwdin's method, and our own script averages over energy, so counts and shares are approximate.", "A shell's centre is the mean energy of the middle 80% of its filled states, over all its element's atoms, and its marks are the means around their 10% and 90% points. Its count includes its share of the bonds, so a formally empty shell has one too.", "Energies are from the Fermi level, and states are counted down to −17 eV. A shell may have gaps between its marks, so its centre is a mean and needn't be a level. Weight in a distant band can pull a mark far out, and the centre too.", "Densities of states are of both spins, and are converged to about 5%, except beside narrow peaks and in dips. Those at the Fermi level are averaged over about 0.1 eV, so beside a steep edge they take in its tail.", "The rest of the states lies in shells that aren't named, such as most elements' outer s, or in no orbital, as between the atoms. Most metals' empty p shells aren't projected on, so their neighbours' counts and shares take in part of that weight.", "These states are calculated without spin–orbit coupling, which would split In 5p.", "The remaining notes are on the crystal's structure and ground state.", "r²SCAN can give a metal moments that are too large, or that the real one lacks, and can choose the wrong order."], "structure": {"cell": {"a": 10.026, "c": 3.004}, "sites": [["Ti", "4g", 0.1798, 0.6798, 0], ["In", "2c", 0, 0.5, 0.5], ["In", "8j", 0.064, 0.207, 0.5]], "relaxed_in": "r²SCAN", "starting_structure": "a measured one from the Crystallography Open Database"}, "values": {"filled_shells": {"Ti 3d": {"electrons_per_atom": 2.9, "centre_eV": -1.6, "lower_mark_eV": -4.2, "upper_mark_eV": -0.5}, "In 5s": {"electrons_per_atom": 1.1, "centre_eV": -5.96, "lower_mark_eV": -9.0, "upper_mark_eV": -2.5}, "In 5p": {"electrons_per_atom": 2.2, "centre_eV": -3.32, "lower_mark_eV": -7.6, "upper_mark_eV": -0.9}}, "states_at_the_fermi_level_per_eV_per_atom": 0.37, "mean_states_per_eV_per_atom_in_ranges_from_the_fermi_level": {"−1.5 to 0 eV": 0.58, "−0.3 to 0 eV": 0.3, "0 to 0.3 eV": 0.57, "0 to 1.5 eV": 0.8}, "shares_at_the_fermi_level_percent": {"Ti 3d": 58, "In 5p": 32, "In 5s": 6, "the rest": 3}, "states_at_the_fermi_level_per_eV_per_atom_of_its_element": {"Ti 3d": 0.75, "In 5s": 0.032, "In 5p": 0.17}}, "ground_state": {"method": "r²SCAN", "program": "our DFT code", "energy_above_hull_meV_per_atom": 0, "magnetic_order": "antiferromagnetic"}, "notes_on_the_results": {"notes": ["Within 1.5 eV of the Fermi level the density of states, per eV and atom and averaged over about 0.1 eV, is highest (1.26) at +1.40 eV. Within 1.5 eV of the Fermi level it is lowest (0.30) at −0.10 eV."]}, "run_times": {"this_property": ["Our DFT code, r²SCAN single point with density of states (14 atoms, 192 k-points, 1,078-point k-mesh for the density of states, spin-polarised): 3.2 min on 16 vCPUs (AMD EPYC)."]}}